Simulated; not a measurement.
{"material": "amorphous Sn₅₅Ga₂₉Al₁₆ oxide", "nominal_atomic_percent": {"Al": 5.77, "Ga": 10.45, "O": 63.96, "Sn": 19.82}, "how_its_cells_were_made": "The learned potential PET-MAD-S 1.6 cooled 6 melts of about 99 atoms (starting temperature 3100 to 3800 K) at 69 to 85 K/ps, with its pressure corrected to DFT's, to 45% of their starting temperature, and then to 300 K in a few ps. VASP, in r²SCAN+rVV10 without spin, then relaxed each glass's atoms and volume at 0 K. Springs kept the hot anions from pairing. So fast a quench leaves more disorder than a real glass has, and the composition may really crystallise or unmix.", "cell": "Number 2 of 6. One cell's values scatter about the glass's.", "atoms_in_the_cell": {"Al": 5, "Ga": 11, "O": 64, "Sn": 20}, "structure": {"method": "A learned potential's quench, last relaxed in r²SCAN+rVV10 by our DFT code.", "cubic_cell_side_angstrom": 10.593, "positions_angstrom": {"Al": [[10.15, 8.62, 9.52], [8.38, 5.48, 3.11], [3.2, 2.82, 9.29], [2.68, 1.61, 4.11], [8.62, 0.99, 9.49]], "Ga": [[0.71, 4.26, 8.68], [6.32, 3.17, 8.95], [4.84, 5.96, 8.84], [4.68, 8.06, 0.95], [5.05, 1.87, 1.6], [8.43, 4.09, 6.85], [7.58, 6.67, 10.48], [10.33, 1.9, 6.54], [1.64, 2.83, 1.02], [7.63, 7.32, 7.6], [8.43, 10.51, 6.32]], "O": [[10.12, 3.54, 7.5], [3.68, 2.4, 5.37], [5.68, 1.93, 10.4], [8.97, 7.66, 4.14], [3.32, 1.01, 9.08], [4.87, 10.21, 5.59], [4.93, 9.96, 0.66], [1.13, 2.69, 5.34], [2.35, 10.54, 4.55], [10.03, 0.18, 5.4], [3.39, 8.4, 2.26], [1.79, 2.46, 2.86], [1.39, 8.88, 9.26], [10.0, 10.38, 9.67], [6.87, 6.0, 3.87], [10.56, 3.91, 1.66], [6.12, 9.12, 3.29], [8.04, 2.72, 9.43], [9.2, 1.64, 0.59], [1.34, 2.77, 9.71], [7.22, 0.71, 5.14], [2.57, 8.95, 6.93], [6.73, 4.09, 7.41], [8.78, 9.65, 1.87], [10.53, 7.8, 0.42], [8.81, 1.04, 7.67], [5.67, 1.62, 7.82], [3.71, 6.8, 7.72], [6.23, 3.04, 4.66], [2.19, 4.76, 0.92], [9.77, 5.21, 4.22], [4.1, 1.0, 3.03], [1.21, 5.77, 6.63], [7.27, 10.47, 9.95], [8.67, 6.01, 6.65], [4.26, 6.54, 10.58], [1.04, 0.69, 7.35], [2.52, 3.73, 7.86], [1.38, 0.84, 0.72], [0.01, 8.18, 7.09], [6.56, 7.91, 0.91], [4.25, 5.14, 5.58], [6.51, 6.6, 8.86], [5.24, 3.65, 2.25], [8.68, 7.68, 9.18], [4.62, 4.18, 9.4], [1.34, 5.97, 9.29], [3.9, 7.91, 4.74], [0.94, 6.67, 2.42], [5.18, 9.15, 8.39], [1.09, 7.85, 4.72], [8.93, 2.93, 5.42], [8.87, 6.41, 1.7], [1.92, 4.93, 4.16], [7.94, 8.79, 6.37], [6.76, 1.16, 2.26], [0.58, 9.62, 2.78], [9.78, 1.79, 3.26], [6.06, 7.26, 6.24], [3.5, 2.72, 0.59], [7.09, 4.9, 0.24], [9.86, 4.81, 10.0], [4.18, 5.89, 2.72], [8.05, 3.81, 2.6]], "Sn": [[4.11, 9.68, 3.7], [0.51, 5.84, 0.62], [1.39, 0.37, 9.31], [10.03, 8.07, 2.39], [5.46, 1.56, 5.86], [2.55, 4.18, 5.96], [6.92, 9.92, 1.32], [4.49, 8.45, 6.68], [5.3, 4.72, 4.0], [7.02, 7.95, 4.64], [1.06, 9.7, 5.84], [10.27, 6.68, 5.61], [1.78, 7.35, 7.93], [0.29, 3.58, 3.69], [2.57, 6.84, 3.58], [7.86, 2.13, 3.8], [5.27, 0.24, 9.34], [8.65, 3.62, 0.56], [4.16, 4.75, 0.95], [10.31, 0.49, 1.81]]}}, "density": {"method": "The volume that VASP's r²SCAN+rVV10 gave after the learned potential's quench.", "known_error": "It was 4% from the measured density (root mean square) in 45 oxide glasses and dense films.", "g_per_cm3": 6.01}, "thermal_conductivity": {"method": "Calculated by the harmonic theory of Allen and Feldman, in r²SCAN+rVV10 without spin, by our plane-wave PAW DFT code. That relaxed the cell's atoms again at its volume, to 0.003 eV/Å, and found its force constants by perturbation theory, at 500 eV and Γ. They were interpolated to 4×4×4 wavevectors, with the long-ranged forces of the Born charges. A mode's diffusivity sums its couplings to the others by the heat flux, and we gave that sum's delta function a Gaussian's standard deviation of 1.2 meV, which is four spacings of the lower half of the modes. The modes have Bose–Einstein statistics, and the structure is frozen at every temperature. Anharmonicity, the long free paths of sound waves, any electrons' heat and a film's interfaces are left out.", "known_error": "It usually reads low, and it failed its check on films. For about 55 bulk oxide glasses at room temperature, it gave a median 0.8 of the measured value, and 0.65 to 1.1 for eight in ten. About a quarter of those were measured as diffusivities, which we multiplied by our own heat capacities. For 19 oxide and nitride films the median was 0.8 too, but that range was 0.5 to 1.6, and it predicted the changes between one laboratory's films no better than assuming none. In–Zn and In–Ga–Zn oxides read 0.45 to 0.75, and no oxide of Hf or Zr could be checked. Other temperatures are nearly unchecked, and the cold values can be much lower still, as Si₃N₄'s was at 100 K.", "at_300_k_w_per_m_k": 0.873, "along_x_y_and_z_at_300_k_w_per_m_k": [0.83, 0.911, 0.876], "by_temperature_w_per_m_k": {"100 K": 0.444, "150 K": 0.61, "200 K": 0.728, "250 K": 0.813, "300 K": 0.873, "400 K": 0.948, "500 K": 0.99, "600 K": 1.01}}, "dielectric_response": {"method": "Perturbation theory in r²SCAN+rVV10 by our DFT code, on a shifted 2×2×2 mesh, with the ions' part from the harmonic modes at Γ. One soft mode can dominate that part in a cell.", "known_error": "These weren't themselves checked against measurements. In 356 oxide cells both constants were a median 2% above those of a method in VASP, whose static constant erred by about 25% against measured oxides. That one was 1.6 to 1.8 times too high for five of nine films with much La or Zr, and only 0.4 to 0.6 of the four highest measured constants, those of Nb₂O₅, SrTa₂O₆, LaLuO₃ and a bismuth borate.", "electronic_dielectric_constant": 3.98, "static_dielectric_constant": 13.4, "mean_born_charges_e": {"Al": 2.93, "Ga": 3.11, "O": -2.04, "Sn": 4.09}}, "run_times": ["r²SCAN+rVV10 relaxation, perturbation theory with a field and Allen–Feldman sums in our DFT code (100 atoms): 548 s on 16 vCPUs (AMD EPYC)."]}